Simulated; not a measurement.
{"formula": "Sc3Cu8In", "space_group": "P3m1", "property": "plasma frequency and Fermi velocity", "method": {"name": "r²SCAN", "program": "The DFT code and BoltzTraP2 26.3.1", "known_error": "In our tests on 28 metals, its plasma frequencies missed the measured ones by 13% in the median and were mostly too high, most of all in the magnets Fe and FeSn, at 1.7 and 2.6 times the measured."}, "notes": ["BoltzTraP2 interpolated the bands from 348 irreducible k-points. The sums over the Fermi surface are at 300 K, without spin–orbit coupling. The plasma frequency is Drude's, unscreened. All electrons are taken to have one mean free path λ, which isn't calculated. Correlations that make electrons heavier are left out."], "structure": {"cell": {"a": 4.984, "c": 8.157}, "sites": [["Sc", "1a", 0, 0, 0], ["Sc", "1a", 0, 0, 0.3802], ["Sc", "1b", "1/3", "2/3", 0.5188], ["Cu", "1c", "2/3", "1/3", 0.4426], ["Cu", "1c", "2/3", "1/3", 0.9439], ["Cu", "3d", 0.4981, 0.5019, 0.1976], ["Cu", "3d", 0.8349, 0.1651, 0.6917], ["In", "1b", "1/3", "2/3", 0.8911]], "relaxed_in": "r²SCAN", "starting_structure": "a calculated one from the Alexandria database"}, "values": {"plasma_frequency_eV": 3.05, "rms_fermi_velocity_1e5_m_per_s": 3.12, "resistivity_times_mean_free_path_1e-16_ohm_m2": 17.3, "lowest_plasma_frequency_eV": 2.77, "highest_plasma_frequency_eV": 3.19, "resistivity_times_mean_free_path_along_best_axis_1e-16_ohm_m2": 15.8, "resistivity_times_mean_free_path_along_worst_axis_1e-16_ohm_m2": 21.5}, "ground_state": {"method": "r²SCAN", "program": "dft", "energy_above_hull_meV_per_atom": 31, "magnetic_order": "none"}, "notes_on_the_results": {"notes": ["The plasma frequency is 3.19 eV in the ab plane and 2.77 along c, with a root mean square of 3.05. On their own k-mesh, these sums have 0.54 states per eV and atom at the Fermi level.", "The resistivity times λ is 15.8 × 10⁻¹⁶ Ω m² in the ab plane and 21.5 along c, with a harmonic mean of 17.3."]}, "run_times": {"this_property": ["r²SCAN single point with band energies (12 atoms, 288 k-points, bands at 54 k-points): 34 s on 4 vCPUs (AMD EPYC).", "r²SCAN single point with band energies, 4 runs (12 atoms, 288 k-points): from 20 s (bands at 147 k-points) to 31 s (bands at 320 k-points) on 16 vCPUs (AMD EPYC), summing to 1.7 min.", "BoltzTraP2, band interpolation and Boltzmann transport, 3 runs (12 atoms, 7 bands): from 4 s (54 irreducible k-points) to 5 s (348 irreducible k-points) on 4 vCPUs (AMD EPYC), summing to 14 s.", "Together these used 31 vCPU-minutes."]}}